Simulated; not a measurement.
{"formula": "Ti8MnSi2", "space_group": "Immm", "property": "electric field gradients and quadrupole couplings", "method": {"name": "r²SCAN", "program": "dft", "known_error": "In our tests on 74 crystals, none a known magnet or with a U, 83 quadrupole couplings lay typically 10% from the measured ones, but small ones can be far off, and in four salts with nearly degenerate d orbitals Fe's Mössbauer splittings were mostly 1.6 to 3 times too large."}, "notes": ["The gradients are for atoms at rest. Vzz is the tensor's principal value of largest size. A coupling is the size of eQVzz/h, for the isotope's tabulated quadrupole moment Q (Stone, IAEA, INDC(NDS)-0833, 2021). A site's number counts its element's sites in the structure's order.", "The gradients are those of the magnetic state, whose order, uneven filling of the orbitals or slight distortion can give a site a gradient or an asymmetry that the structure's symmetry forbids. Where it makes a site's atoms differ, the largest is given. An NQR line leaves out the hyperfine field of that order, which would split it.", "The remaining notes are on the crystal's structure and ground state.", "r²SCAN can give a metal moments that are too large, or that the real one lacks, and can choose the wrong order."], "caution": "Some of these results are doubtful; see the notes after them.", "values": {"sites": {"Ti1": {"Vzz_1e21_V_per_m2": 1.67, "asymmetry": 0.59, "isotope": "49Ti", "quadrupole_coupling_size_MHz": 9.97, "highest_NQR_line_MHz": 2.06}, "Ti2": {"Vzz_1e21_V_per_m2": 2.96, "asymmetry": 0.8, "isotope": "49Ti", "quadrupole_coupling_size_MHz": 17.7, "highest_NQR_line_MHz": 3.53}, "Ti3": {"Vzz_1e21_V_per_m2": 4.56, "asymmetry": 0.71, "isotope": "49Ti", "quadrupole_coupling_size_MHz": 27.2, "highest_NQR_line_MHz": 5.52}, "Mn": {"Vzz_1e21_V_per_m2": 5.44, "asymmetry": 0.43, "Vzz_axis": "along c", "isotope": "55Mn", "quadrupole_coupling_size_MHz": 43.4, "highest_NQR_line_MHz": 12.6}, "Si": {"Vzz_1e21_V_per_m2": -1.39, "asymmetry": 0.76}}}, "structure": {"cell": {"a": 4.47, "b": 5.93, "c": 12.89}, "sites": [["Ti", "4g", 0, 0.2609, 0], ["Ti", "4i", 0, 0, 0.1789], ["Ti", "8l", 0, 0.2355, 0.364], ["Mn", "2b", 0, 0.5, 0.5], ["Si", "4j", 0.5, 0, 0.3143]], "relaxed_in": "r²SCAN", "starting_structure": "a calculated one from the Alexandria database"}, "ground_state": {"method": "r²SCAN", "program": "dft", "energy_above_hull_meV_per_atom": 79, "magnetic_order": "antiferromagnetic"}, "notes_on_the_results": {"notes": ["By Löwdin's projections, Mn's d orbitals hold 6.02 electrons, and dxy + dx²−y² − (dxz + dyz)/2 − dz² is +0.01, with z along the axis of Vzz. These counts move charge from anions to cations, so they compare only between sites with like neighbours, and to about 0.03 electron. A positive imbalance makes Vzz more positive, but uneven p orbitals, which aren't counted, often outweigh it.", "At Ti1, Ti2, Ti3 and Si, a coarser mesh of k-points may change the gradient by up to a quarter, or by 0.04 × 10²¹ V/m² where it is small.", "Where the asymmetry is near 1, Vzz's sign and axis say little."]}, "run_times": {"this_property": ["r²SCAN single point with electric field gradients, 2 runs (22 atoms, spin-polarised): 1.9 min (270 k-points) and 3.7 min (576 k-points) on 16 vCPUs (AMD EPYC).", "r²SCAN single point (22 atoms, 270 k-points, spin-polarised): 2.5 min on 16 vCPUs (AMD EPYC).", "Together these used 2.1 vCPU-hours."]}}